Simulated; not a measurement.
{"formula": "LuAuGe", "space_group": "P6_3mc", "property": "Seebeck coefficient against doping and temperature", "of": {"carriers": "electrons"}, "method": {"name": "Boltzmann equation at a constant relaxation time, on r²SCAN's bands with spin–orbit coupling", "program": "The DFT code and BoltzTraP2 26.3.1", "known_error": "In our tests on six undoped semimetals at 300 K, it had the wrong sign in four, and missed the measured coefficients by 9 to 177 μV/K. In later tests with the DFT code on ScAs and WSi₂, whose bands overlap by over 1 eV, it had the right signs, and missed their small coefficients by up to 7 μV/K. Our only test on a doped crystal whose bands overlap by over 0.1 eV in r²SCAN was Cu₃SbSe₄, which is really a semiconductor, and there it missed measured coefficients by up to 340 μV/K."}, "notes": ["BoltzTraP2 interpolated the bands from 718 k-points that symmetry leaves distinct, and misses further points near the edges by about 2 meV.", "Each mass is that of one parabolic band with as many electrons and the same conductivity or Seebeck coefficient. Those are of the electrons alone, and count the undoped crystal's own among them.", "The values without an axis are for grains of all orientations side by side.", "While one sign of carrier conducts, the coefficient depends on how the relaxation time changes with energy, and not on its length. The second set of values has scattering in proportion to the density of states, which in doped crystals missed measurements by more, nearly always falling short, and sometimes had the wrong sign. Among undoped semimetals it had the measured sign in CoSi, NbP, NbAs, TaAs and ScAs, but on r²SCAN's bands not in Fe₂VAl.", "Doping only moves the Fermi level in the static crystal's bands, which is crude at 10²¹ per cm³. Phonon drag and polarons are left out, and whether the crystal can be so doped or so heated isn't calculated."], "caution": "Some of these results are doubtful; see the notes after them.", "values": {"net_doping_per_cm3": [1e+18, 1e+19, 1e+20, 1e+21], "seebeck_coefficient_microvolt_per_K": {"300 K": [-46, -47, -57, -61], "600 K": [-50, -51, -64, -90], "900 K": [-42, -43, -54, -97]}, "seebeck_coefficient_with_scattering_by_density_of_states_microvolt_per_K": {"300 K": [105, 105, 109, 17], "600 K": [65, 66, 77, 92], "900 K": [47, 47, 54, 88]}, "seebeck_coefficient_by_axis_microvolt_per_K": {"a": {"300 K": [-44, -45, -55, -58], "600 K": [-45, -46, -58, -83], "900 K": [-36, -37, -48, -86]}, "c": {"300 K": [-56, -57, -68, -73], "600 K": [-71, -73, -88, -118], "900 K": [-64, -66, -82, -133]}}, "conductivity_over_relaxation_time_1e18_per_ohm_m_s": {"300 K": [31, 31, 34, 69], "600 K": [35, 36, 38, 65], "900 K": [41, 41, 42, 63]}, "conductivity_over_relaxation_time_by_axis_1e18_per_ohm_m_s": {"a": {"300 K": [38, 39, 42, 83], "600 K": [43, 44, 46, 77], "900 K": [50, 50, 51, 74]}, "c": {"300 K": [17, 17, 19, 41], "600 K": [19, 20, 21, 42], "900 K": [24, 24, 25, 43]}}, "undoped_seebeck_coefficient_microvolt_per_K": {"300 K": -46, "600 K": -49, "900 K": -41}, "undoped_seebeck_coefficient_with_scattering_by_density_of_states_microvolt_per_K": {"300 K": 104, "600 K": 65, "900 K": 47}, "undoped_seebeck_coefficient_by_axis_microvolt_per_K": {"a": {"300 K": -43, "600 K": -45, "900 K": -36}, "c": {"300 K": -55, "600 K": -71, "900 K": -64}}, "undoped_conductivity_over_relaxation_time_1e18_per_ohm_m_s": {"300 K": 31, "600 K": 35, "900 K": 41}, "undoped_conductivity_over_relaxation_time_by_axis_1e18_per_ohm_m_s": {"a": {"300 K": 38, "600 K": 43, "900 K": 50}, "c": {"300 K": 17, "600 K": 19, "900 K": 24}}, "undoped_carriers_of_each_sign_per_cm3": {"300 K": 1.8e+20, "600 K": 2.3e+20, "900 K": 3e+20}, "fermi_level_above_the_conduction_band_bottom_eV": {"300 K": [0.03, 0.03, 0.05, 0.12], "600 K": [-0.01, -0.01, 0.01, 0.1], "900 K": [-0.06, -0.06, -0.04, 0.07]}, "conductivity_mass_in_electron_masses": {"300 K": [0.54, 0.54, 0.55, 0.59], "600 K": [0.62, 0.62, 0.62, 0.67], "900 K": [0.71, 0.71, 0.71, 0.76]}, "seebeck_mass_in_electron_masses": {"300 K": [3.2, 3.2, 3.3, 3.3], "600 K": [3.2, 3.2, 3.2, 3.1], "900 K": [2.9, 2.9, 2.9, 2.8]}, "highest_power_factor_over_relaxation_time_1e10_W_per_m_K2_s": {"300 K": 26, "600 K": 53, "900 K": 59}, "doping_at_that_power_factor_per_cm3": {"300 K": 9e+20, "600 K": 1e+21, "900 K": 1e+21}, "seebeck_coefficient_at_that_power_factor_microvolt_per_K": {"300 K": -64, "600 K": -90, "900 K": -97}, "overlap_of_these_bands_eV": 0.46}, "structure": {"cell": {"a": 4.394, "c": 7.151}, "sites": [["Lu", "2a", 0, 0, 0], ["Au", "2b", "1/3", "2/3", 0.2015], ["Ge", "2b", "1/3", "2/3", 0.7957]], "relaxed_in": "r²SCAN", "starting_structure": "a measured one from the Crystallography Open Database"}, "ground_state": {"method": "r²SCAN", "program": "dft", "energy_above_hull_meV_per_atom": 0, "magnetic_order": "none"}, "notes_on_the_results": {"notes": ["The undoped crystal's own electrons and holes change the coefficient by 10 μV/K or more up to 10²¹ per cm³ at 300 K, up to 10²¹ at 600 K and up to 10²¹ at 900 K, and the second set's often at heavier doping and lower temperature too. Those values hang on the overlap, and on giving electrons and holes the same relaxation time. r²SCAN can close a real gap.", "The bands have an overlap of 0.46 eV, against an overlap of 0.50 eV without spin–orbit coupling. A narrow gap or an overlap can change much with the method, and these results with it.", "Within 0.3 eV of their bottom, the conduction bands have minima at M (3 valleys), at a point near k = (0, 0, 0.3) (2 valleys, 0.01 eV higher) and at a point near k = (0.3, 0, 0.28) (12 valleys, 0.06 eV higher). Here k is in the reciprocal axes of the conventional cell. Valleys with a barrier of under 15 meV between them count as one.", "If the real crystal has a gap, even HSE06 may leave it too narrow or closed, since the structure was relaxed without one, which can move the bonds that set it.", "The undoped values hang on the overlap, and the coefficient above all on the assumption that electrons and holes have the same relaxation time. At 300, 600 and 900 K the two sets disagree even in its sign, so the bands alone don't settle it.", "The highest power factor is sought among the dopings of 10¹⁷ to 10²¹ per cm³ that give the coefficient the carriers' own sign, and leave the Fermi level within 0.5 eV of the overlap. At 600 and 900 K it is still rising at one of those limits. At 300, 600 and 900 K its coefficient is under 100 μV/K in size, so the carriers' own conduction of heat would leave a poor thermoelectric."]}, "run_times": {"this_property": ["r²SCAN+SOC single point with band energies, 4 runs (6 atoms, 600 k-points): from 18 s (bands at 48 k-points) to 47 s (bands at 250 k-points) on 16 vCPUs (AMD EPYC), summing to 2.6 min.", "BoltzTraP2, band interpolation and Boltzmann transport (6 atoms, 20 bands, 718 irreducible k-points): 82 s on 4 vCPUs (AMD EPYC).", "BoltzTraP2, band interpolation and search for valleys (6 atoms, 20 bands, 718 irreducible k-points): 62 s on 4 vCPUs (AMD EPYC).", "Together these used 51 vCPU-minutes."]}}